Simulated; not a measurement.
{"formula": "CuMg14VO16", "space_group": "Pmmm", "property": "plasma frequency and Fermi velocity", "method": {"name": "r²SCAN+U (U = 1 eV on V)", "program": "The DFT code and BoltzTraP2 26.3.1", "known_error": "In our tests on 28 metals, its plasma frequencies missed the measured ones by 13% in the median and were mostly too high, most of all in the magnets Fe and FeSn, at 1.7 and 2.6 times the measured."}, "notes": ["BoltzTraP2 interpolated the bands from 324 irreducible k-points. The sums over the Fermi surface are at 300 K, without spin–orbit coupling. The plasma frequency is Drude's, unscreened. All electrons are taken to have one mean free path λ, which isn't calculated. Correlations that make electrons heavier are left out.", "These figures depend on the U, and this method can leave a real Mott insulator metallic.", "These are the figures of the magnetic order that is given, and can change much with that order.", "The remaining notes are on the crystal's structure and ground state.", "r²SCAN binds monovalent Cu in oxides too weakly against divalent Cu and the metal, by about 0.1 eV for each Cu atom in our test against measurement. So it makes Cu₂O unstable against CuO and Cu, though the real one is stable.", "r²SCAN+U can choose the wrong magnetic order, or give one to a crystal that really has none."], "caution": "Some of these results are doubtful; see the notes after them.", "structure": {"cell": {"a": 4.184, "b": 8.438, "c": 8.496}, "sites": [["Cu", "1a", 0, 0, 0], ["Mg", "1e", 0, 0.5, 0], ["Mg", "1g", 0, 0.5, 0.5], ["Mg", "2o", 0.5, 0.2487, 0], ["Mg", "2p", 0.5, 0.2524, 0.5], ["Mg", "2s", 0.5, 0, 0.244], ["Mg", "2t", 0.5, 0.5, 0.2487], ["Mg", "4u", 0, 0.2496, 0.2469], ["V", "1c", 0, 0, 0.5], ["O", "1b", 0.5, 0, 0], ["O", "1d", 0.5, 0, 0.5], ["O", "1f", 0.5, 0.5, 0], ["O", "1h", 0.5, 0.5, 0.5], ["O", "2m", 0, 0.2573, 0], ["O", "2n", 0, 0.2517, 0.5], ["O", "2q", 0, 0, 0.2626], ["O", "2r", 0, 0.5, 0.2515], ["O", "4v", 0.5, 0.2487, 0.2503]], "relaxed_in": "r²SCAN+U (U = 1 eV on V)", "starting_structure": "a calculated one from the Materials Project"}, "values": {"plasma_frequency_eV": 0.99, "rms_fermi_velocity_1e5_m_per_s": 2.65, "resistivity_times_mean_free_path_1e-16_ohm_m2": 138, "lowest_plasma_frequency_eV": 0.04, "highest_plasma_frequency_eV": 1.71, "resistivity_times_mean_free_path_along_best_axis_1e-16_ohm_m2": 46.4, "resistivity_times_mean_free_path_along_worst_axis_1e-16_ohm_m2": null, "spin_polarisation_of_current_percent": -27}, "ground_state": {"method": "r²SCAN+U", "program": "dft", "energy_above_hull_meV_per_atom": 58, "magnetic_order": "ferromagnetic", "kind_of_order_is_decided_in_this_method": false}, "notes_on_the_results": {"notes": ["The plasma frequency is 1.71 eV along a, 0.11 along c and 0.04 along b, with a root mean square of 0.99.", "The resistivity times λ is 46.4 × 10⁻¹⁶ Ω m² along a, 8400 along c and over 100000 along b, with a harmonic mean of 138. A product of over 999 isn't given as a value, since it is only rough, and the k-mesh's noise can make it far too low.", "The mean plasma frequency is 0.60 eV for the majority spin and 0.79 eV for the minority spin, which add in squares. In these sums the two spins have 0.03 and 0.02 states per eV and atom, with root-mean-square velocities of 2.00 and 3.50 × 10⁵ m/s. With one relaxation time, the current's spin polarisation is 27%, in favour of the minority spin.", "A plasma frequency under 0.2 eV may be mostly the k-mesh's noise.", "Its free electrons move almost only along one direction. Such a metal often opens a gap by a Peierls distortion, which needs a larger cell or less symmetry than the relaxation allows.", "The remaining notes are on the crystal's structure and ground state.", "The magnetic order is undecided, since the lowest states are too close to rank with confidence.", "The ground state's Fermi level lies about 0.5 eV below a gap of about 1.6 eV, with 1 hole between them for every 32 atoms. A functional without exact exchange, or a high symmetry, can spread out a carrier that the real crystal traps.", "The crystal comes out as a metal with its U, which suits insulators: a U favours moments, and an order of charges or orbitals that would open a gap can be missed."]}, "run_times": {"this_property": ["r²SCAN+U single point with band energies, 5 runs (32 atoms, 720 k-points, spin-polarised): from 71 s (bands at 138 k-points) to 1.9 min (bands at 320 k-points) on 16 vCPUs (AMD EPYC), summing to 8.1 min.", "BoltzTraP2, band interpolation and Boltzmann transport, 3 runs (32 atoms, 2 bands): from 2 s (60 irreducible k-points) to 2 s (324 irreducible k-points) on 4 vCPUs (AMD EPYC), summing to 6 s.", "Together these used 2.2 vCPU-hours."]}}